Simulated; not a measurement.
{"formula": "Sb3AsTe6", "space_group": "P2_1/m", "property": "spin–orbit splittings at the band edges", "method": {"name": "r²SCAN with spin–orbit coupling", "program": "dft", "known_error": "In our tests on 11 semiconductors with no atom heavier than tellurium, r²SCAN's split-off energies were typically 5% under the measured ones (in Carrier and Wei, arXiv:cond-mat/0403409), while its gaps are usually too narrow, and its spin splittings have had only one test against measurement (Sakano et al., arXiv:1205.3005)."}, "notes": ["The bands, and so the gap, were made self-consistent with spin–orbit coupling, with no atom moved.", "The crystal has an inversion, which with time reversal keeps every level twofold, so no band's spins are split.", "Coordinates of k are in the reciprocal axes of the conventional cell.", "The remaining notes are on the crystal's structure and ground state.", "Without spin–orbit coupling, a narrow gap in r²SCAN+rVV10 of a compound of Sb, Te, Hg or Tl can be too wide as well as too narrow."], "caution": "The crystal's structure or ground state is in some doubt; see the notes after the results.", "structure": {"cell": {"a": 13.157, "b": 4.196, "c": 13.163, "beta": 112.34}, "sites": [["Sb", "2e", 0.0626, 0.25, 0.3101], ["Sb", "2e", 0.4157, 0.25, 0.8566], ["Sb", "2e", 0.6474, 0.25, 0.5666], ["As", "2e", 0.8007, 0.25, 0.0378], ["Te", "2e", 0.0518, 0.25, 0.9119], ["Te", "2e", 0.249, 0.25, 0.2529], ["Te", "2e", 0.399, 0.25, 0.0683], ["Te", "2e", 0.4418, 0.25, 0.6136], ["Te", "2e", 0.768, 0.25, 0.2225], ["Te", "2e", 0.8678, 0.25, 0.5258]], "relaxed_in": "r²SCAN+rVV10", "starting_structure": "a calculated one from the Alexandria database"}, "values": {"r²SCAN_gap_without_the_coupling_eV": 0.18, "r²SCAN_gap_with_the_coupling_eV": 0.13, "valence_top_at": "near k = (0.31, 0.04, 0.15)", "conduction_bottom_at": "near k = (0.04, 0, −0.33)", "valence_spin_splitting_meV": 0, "valence_spin_splitting_coefficient_α_eV_Å": 0, "conduction_spin_splitting_meV": 0, "conduction_spin_splitting_coefficient_α_eV_Å": 0}, "ground_state": {"method": "r²SCAN+rVV10", "program": "dft", "energy_above_hull_meV_per_atom": 42, "magnetic_order": "none"}, "notes_on_the_results": {"notes": ["Without the coupling, neither edge is a threefold level that lies clear of the other bands, so no split-off energy is given.", "The remaining notes are on the crystal's structure and ground state.", "The ground state's band edges weren't searched for again with spin–orbit coupling, so its gap with that may be too wide."]}, "run_times": {"this_property": ["r²SCAN single point (20 atoms, 18 k-points): 24 s on 4 vCPUs (AMD EPYC).", "r²SCAN single point (20 atoms, 56 k-points): 14 s on 16 vCPUs (AMD EPYC).", "r²SCAN single point with band energies, 4 runs (20 atoms, 40 k-points): from 20 s (bands at 26 k-points) to 32 s (bands at 86 k-points) on 16 vCPUs (AMD EPYC), summing to 97 s.", "r²SCAN+SOC single point with band energies (20 atoms, 32 k-points, with a search for the band edges over many further k-points): 54 s on 16 vCPUs (AMD EPYC).", "Together these used 46 vCPU-minutes."]}}